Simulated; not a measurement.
{"formula": "TbAu2Si2", "space_group": "I4/mmm", "property": "electric field gradients and quadrupole couplings", "method": {"name": "r²SCAN", "program": "our DFT code", "known_error": "These runs use's own PAW data, which differ from the ground state's."}, "notes": ["The gradients are for atoms at rest. Vzz is the tensor's principal value of largest size. A coupling is the size of eQVzz/h, for the isotope's tabulated quadrupole moment Q (Stone, IAEA, INDC(NDS)-0833, 2021).", "Spin–orbit coupling is left out, which can move the gradients at and beside Au. In our tests it moved some heavy elements' by next to nothing, and Bi's in Bi₂Se₃ by over half.", "In our tests on five metals of lanthanides with 4f in the core, each relaxed in both codes, our DFT code's and VASP's gradients at atoms other than the lanthanide and Pt differed by up to a quarter, and small ones and their asymmetries by more.", "Any hyperfine field from the 4f moments of Tb is left out.", "The remaining notes are on the crystal's structure and ground state.", "Tb is calculated as trivalent, with its 4f electrons held in the core, so their moment and levels are left out. Its PAW file is pslibrary's, regenerated with an added f projector that was set by agreement with VASP.", "The ground state's values with spin–orbit coupling are our DFT code's without it, plus the changes that VASP finds in r²SCAN, since our DFT code can't add it with our PAW files that hold 4f electrons in the core."], "caution": "Some of these results are doubtful; see the notes after them.", "structure": {"cell": {"a": 4.248, "c": 10.176}, "sites": [["Tb", "2a", 0, 0, 0], ["Au", "4d", 0, 0.5, 0.25], ["Si", "4e", 0, 0, 0.3874]], "relaxed_in": "r²SCAN", "starting_structure": "a calculated one from the Materials Project"}, "values": {"sites": {"Tb": {"Vzz_1e21_V_per_m2": null}, "Au": {"Vzz_1e21_V_per_m2": -12.1, "asymmetry": 0.0, "Vzz_axis": "along c", "isotope": "197Au", "quadrupole_coupling_size_MHz": 160, "highest_NQR_line_MHz": 79.8}, "Si": {"Vzz_1e21_V_per_m2": -0.03}}}, "ground_state": {"method": "r²SCAN", "program": "our DFT code", "energy_above_hull_meV_per_atom": 1, "magnetic_order_without_4f_moments": "none"}, "notes_on_the_results": {"notes": ["In 10²¹ V/m², Vzz comes out as +0.13 (asymmetry 0.00) at Tb. That isn't given as a value, since the 4f electrons are frozen as a round shell, which leaves out their own gradient.", "By Löwdin's projections in our DFT code, Au's d orbitals hold 9.58 electrons, and dxy + dx²−y² − (dxz + dyz)/2 − dz² is +0.03, with z along the axis of Vzz. These counts move charge from anions to cations, so they compare only between sites with like neighbours, and to about 0.03 electron. A positive imbalance makes Vzz more positive, but uneven p orbitals, which aren't counted, often outweigh it.", "The gradient at Au is less sure than the known error says. Those of linear gold(I) were 11 to 38% too small, and those of square-planar gold(III) up to 1.9 mm/s off, most of all where the measured one is near zero.", "At Si, a coarser mesh of k-points may change the gradient by up to a quarter, or by 0.04 × 10²¹ V/m² where it is small.", "At Si the asymmetry comes out as 0.00. Only Vzz is given as a value, and it shows only that the gradient is near zero, since in a metal so small a one may be mostly the k-mesh's noise."]}, "run_times": {"this_property": ["Our DFT code, r²SCAN single point with electric field gradients (5 atoms, 4,608 k-points): 58 s on 4 vCPUs (Intel Xeon).", "Our DFT code, r²SCAN single point with electric field gradients on a coarser k-mesh as a check (5 atoms, 2,025 k-points): 43 s on 4 vCPUs (Intel Xeon).", "Our DFT code, r²SCAN single point (5 atoms, 972 k-points): 16 s on 4 vCPUs (AMD EPYC).", "Together these used 7.8 vCPU-minutes."]}}